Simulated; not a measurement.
{"formula": "Ca2Sb2O7", "space_group": "Imma", "property": "refractive index and optical absorption", "method": {"name": "r²SCAN by independent particles, moved to HSE06's gap, without excitons, local fields, phonons or spin–orbit coupling", "program": "dft", "known_error": "In our tests on 54 crystals with direct gaps over 1.2 eV, it missed the refractive index measured below the gap by 3% on average, while Abbe numbers were about a quarter too high, and absorption near the edge was often only half the measured."}, "notes": ["If p, d or f levels of Sb form a band edge, spin–orbit coupling mixes them, which can brighten a weak or forbidden transition, though not one that parity forbids, and can shrink the spread between polarisations.", "The onsets share the error of HSE06's gap. In our tests on 31 oxides and halides of Zn, Cd, Ga, In, Ge, Sn or Sb, HSE06's gap was nearly always narrower than the measured one, by 0.55 eV on average.", "Coordinates of k are in the reciprocal axes of the conventional cell.", "The remaining notes are on the crystal's structure and ground state.", "The gap in r²SCAN is typically 20 to 30% too narrow, by our tests."], "caution": "The crystal's structure or ground state is in some doubt; see the notes after the results.", "structure": {"cell": {"a": 7.315, "b": 10.228, "c": 7.479}, "sites": [["Ca", "4a", 0, 0, 0], ["Ca", "4c", 0.25, 0.25, 0.25], ["Sb", "4b", 0, 0, 0.5], ["Sb", "4d", 0.25, 0.25, 0.75], ["O", "4e", 0, 0.25, 0.8472], ["O", "8h", 0, 0.0938, 0.2713], ["O", "16j", 0.2086, 0.1182, 0.5634]], "relaxed_in": "r²SCAN", "starting_structure": "a calculated one from the Materials Project"}, "values": {"refractive_index_at_long_wavelengths": 1.85, "electronic_permittivity": 3.44, "refractive_index_at_589_nm": 1.88, "refractive_index_at_589_nm_by_polarisation": {"along a": 1.89, "along b": 1.87, "along c": 1.89}, "birefringence_at_long_wavelengths": 0.012, "birefringence_at_589_nm": 0.012, "abbe_number": 42, "onset_of_direct_absorption_at_1_per_μm_eV": 4.29, "onset_above_band_gap_eV": 0.51, "onset_of_direct_absorption_at_10_per_μm_eV": 5.74, "direct_absorption_at_589_nm_per_μm": 0, "efficiency_of_an_ideal_solar_cell_0.5_μm_thick_by_direct_absorption_percent": 0.0}, "measured": ["The measured optical gap is 4.5 eV, from a Tauc plot, at an unstated temperature, by diffuse reflectance, on a powder, taken here to be of the form with space group Imma (Gelin et al., arXiv:2303.03332, 2023).", "A measured optical gap includes the effect of vibrations, which usually narrow it, by as much as 1 eV in the widest gaps. The exciton's binding lowers it too, and only some calculations include that. It can lie above a calculated one where the gap is indirect or forbidden, or where it is read from a Tauc plot, which depends on the kind of transition that is assumed."], "ground_state": {"method": "r²SCAN", "program": "dft", "energy_above_hull_meV_per_atom": 0, "magnetic_order": "none"}, "notes_on_the_results": {"notes": ["Every transition is moved up by 1.05 eV, which makes the least direct gap 4.09 eV, as in HSE06. The band gap in HSE06 is 3.79 eV, and without phonons nothing is absorbed between the two.", "The transition across r²SCAN's least direct gap, at a point near k = (0, 0, 0.09), is weak: its Kane energy 2|p|²/m is 0.11 eV, as a mean over polarisations (0.00 along a, 0.32 along b and 0.00 along c). The first transition at that point whose mean Kane energy is 1 eV or more lies 0.72 eV higher.", "Some polarisation reaches 1 per μm at 4.22 eV, and at 4.35 eV all of them do, a spread of 0.13 eV. By axis, it is first reached at 4.22 eV along a, 4.33 eV along b and 4.35 eV along c.", "Up to 11 eV, the mean ε₂, smoothed, has a peak of 5.1 at 10.4 eV.", "The remaining notes are on the crystal's structure and ground state.", "Only estimates put some other structures of this formula higher, so one may still be lower. They rest partly on a stored DFT result in the DFT code's r²SCAN+rVV10, shifted by a fit to the scale of the DFT code's r²SCAN, and partly on structures that a learned potential relaxed, and DFT didn't."]}, "run_times": {"this_property": ["HSE06 single point with band energies (22 atoms, 45 k-points, bands at 2 k-points): 67 s on 16 vCPUs (AMD EPYC).", "r²SCAN single point with independent-particle optics, 2 runs (22 atoms, 72 k-points): 14 s (1 k-point for the optics, 54 empty bands) and 6.6 min (83 empty bands) on 4 vCPUs.", "Together these used 45 vCPU-minutes."]}}